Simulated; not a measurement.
{"formula": "YTaN2", "space_group": "Pnma", "property": "band gap", "method": {"name": "HSE06, without phonons or spin–orbit coupling, but for the values that name the coupling", "program": "dft", "known_error": "In our tests HSE06 closed several narrow gaps, of up to 0.3 eV, and an optical one of 0.75 eV. A zero can also be false where the real crystal has a lower symmetry."}, "notes": ["The calculation keeps the crystal's symmetry, so it could miss a gap that needs orbitals or charges to order, or atoms to pair."], "caution": "The crystal's structure or ground state is in some doubt; see the notes after the results.", "structure": {"cell": {"a": 5.65, "b": 3.228, "c": 11.004}, "sites": [["Y", "4c", 0.0891, 0.25, 0.1361], ["Ta", "4c", 0.4196, 0.25, 0.8854], ["N", "4c", 0.1625, 0.25, 0.758], ["N", "4c", 0.2407, 0.25, 0.4971]], "relaxed_in": "r²SCAN", "starting_structure": "a calculated one from the Alexandria database"}, "values": {"band_gap_eV": 0.0, "band_gap_with_spin_orbit_eV": 0.0}, "ground_state": {"method": "r²SCAN", "program": "dft", "energy_above_hull_meV_per_atom": 26, "band_gap_eV": 0.0, "band_gap_with_spin_orbit_eV": 0.0, "magnetic_order": "none"}, "notes_on_the_results": {"notes": ["The valence and conduction bands overlap, by at least 0.39 eV.", "When HSE06 is made self-consistent with spin–orbit coupling, any gap is still under 0.05 eV.", "The remaining notes are on the crystal's structure and ground state.", "The ground state's bands, in r²SCAN, touch or overlap only slightly, and that functional can close a real gap."]}, "run_times": {"this_property": ["HSE06 single point with band energies (16 atoms, 135 k-points, bands at 11 k-points): 5.1 min on 16 vCPUs (AMD EPYC).", "HSE06 single point (16 atoms, 135 k-points): 1.7 min on 16 vCPUs (Intel Xeon Platinum 8488C).", "HSE06+SOC single point with band energies (16 atoms, 135 k-points, bands at 3 k-points): 15 min on 32 vCPUs (AMD EPYC).", "Together these used 10 vCPU-hours."]}}